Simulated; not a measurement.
{"material": "amorphous SiO₂/largely crystalline HfO₂ with an oxide layer of 75% La and 25% Tl", "family": "dipole layers between amorphous silica and largely crystalline hafnia", "design": {"dopant": "Tl", "codopant": "La", "share": 75}, "added_cations_1e14_per_cm2": {"La": 5.44, "Tl": 1.81}, "method": "Learned potentials made this structure. NEP89 quenched the two films, and PET-MAD relaxed them, and then, with every mass set to 25 u, melted the middle of the stack at 5000 K, held it at 3200 K for 4.5 ps, cooled it to 1400 K in 9 ps and then to 100 K, and relaxed it. r²SCAN at 500 eV (PAW, Γ point, dipole correction) then relaxed it for up to 12 steps, towards 0.12 eV/Å. Atoms tagged 0 stayed where the potentials put them, and those tagged 2 moved as one body. The undoped stacks' and crystalline oxides' values were calculated beforehand in the DFT code, with the same PAW files. A threshold shift is the vacuum step of a blank, which is the same stack with a layer of HfO₂, less this stack's.", "check_against_measurements": "This method missed its check: for six elements, differences between mean shifts were 0.32 V off, where 0.25 was allowed and predicting no change gives 0.44. That supports a large change's direction, and not its size. The other quantities are unchecked. No measured shift was compared for Tl.", "limits": "There is no silicon channel, gate metal or fixed charge, and the layer was put at the interface by hand. The potentials have no explicit long-range electrostatics. PET-MAD's energies favour large dipoles more than r²SCAN's do, so it probably exaggerates differences between layers. The slab's free faces can set its gap. The melt's height is fixed by an assumed volume for each oxide, which the added thickness mostly repeats.", "note": "This is one small glass. Its step scatters from glass to glass by 0.6 to 1.2 V, depending on the layer, so only the mean of many is a prediction. A state's shares are as the DFT code divides it among the atoms, and another division would give other shares.", "zero_of_the_shifts": "The blank only adds HfO₂ to HfO₂, which should shift nothing, yet its vacuum step lies 0.26 ± 0.05 V from that of the stack with no layer, for an unknown cause. So the zero of these shifts is unsure by about that much, and those from the blank were mostly more negative than the measured ones.", "threshold_shift_of_all_cells_V": {"mean": -0.825, "standard_error": 0.069, "cells": 127, "mean_from_the_stack_with_no_layer": -0.556}, "r2SCAN": {"vacuum_step_hafnia_less_silica_eV": -0.235, "slab_gap_eV": 4.089, "highest_filled_state_shares": {"Si": 0.0, "O": 0.95, "Hf": 0.05, "La": 0.01, "Tl": 0.0}, "lowest_empty_state_shares": {"Si": 0.14, "O": 0.5, "Hf": 0.05, "La": 0.05, "Tl": 0.26}, "threshold_shift_V": -1.74, "largest_force_left_eV_per_angstrom": 0.091, "dopants": {"La": {"effective_coordination_number": 5.75, "oxygen_bond_angstrom": 2.462, "share_of_its_oxygens_on_Si": 0.57, "share_of_its_oxygens_on_Hf": 0.54}, "Tl": {"effective_coordination_number": 6.25, "oxygen_bond_angstrom": 2.885, "share_of_its_oxygens_on_Si": 0.94, "share_of_its_oxygens_on_Hf": 0.19}}, "Si_O_Si_bridges": 41, "oxygens_on_one_Si": 14, "O_O_bonds": 0}, "structure_from_the_learned_potentials": {"cell_angstrom": [10.5, 10.5, 30.0], "elements": "Si Si O O O Si O Si Si O O Si O O Si O O O O O O Si O O Si Si Si Si O O O Si O O O O Si O Si O O O O O Si O O O Si O O Si O Si O O Si O O O Si O Si O O O O O Si O Si O O O O Hf O Hf O Hf O O Hf O Hf Hf O O Hf O O O Hf O Hf O Hf O O O Hf O Hf O Hf Hf O Hf O O O O O O O O O O O O Hf O O O O Hf Hf O O Hf O O O Hf Hf Hf O Hf O O Hf O O O La Tl O O O O O Tl La O La La O La La O O O", "tags": "011011000100011110110110101111011001110111111100100100111010000011000100212111112222122221121212211111221112212111212121221212121222212221112211111111111111111111", "positions_angstrom": [[5.265, 9.789, 6.517], [7.502, 5.788, 9.57], [10.152, 7.491, 16.226], [4.364, 3.748, 6.922], [8.536, 5.281, 10.69], [10.373, 6.002, 15.529], [2.082, 4.79, 7.573], [4.171, 7.804, 8.531], [0.012, 1.104, 7.244], [10.062, 5.814, 13.941], [4.382, 6.175, 8.25], [0.307, 8.926, 6.253], [2.952, 1.602, 7.727], [9.869, 2.046, 16.336], [9.564, 9.072, 11.52], [1.519, 3.307, 17.732], [1.853, 6.929, 13.203], [5.263, 8.869, 7.895], [9.946, 3.174, 11.42], [0.36, 10.007, 11.955], [6.665, 4.502, 9.043], [4.672, 9.227, 13.365], [1.808, 2.94, 9.439], [0.81, 10.486, 6.356], [0.702, 0.248, 13.367], [8.231, 9.89, 6.49], [0.399, 6.551, 12.716], [5.028, 6.925, 11.128], [1.415, 5.586, 15.755], [7.887, 2.626, 14.521], [0.596, 0.721, 8.742], [6.484, 10.45, 15.384], [5.134, 4.295, 13.72], [3.448, 6.298, 5.881], [4.139, 8.991, 5.591], [8.298, 9.997, 11.82], [3.172, 1.19, 11.91], [7.703, 2.021, 9.839], [2.056, 1.378, 9.06], [4.108, 10.443, 12.411], [9.431, 8.432, 10.016], [9.947, 1.252, 13.813], [6.468, 6.805, 10.356], [6.151, 3.368, 11.33], [10.016, 4.558, 10.649], [3.812, 2.693, 11.986], [1.498, 8.148, 5.462], [10.365, 4.466, 9.049], [8.924, 1.561, 15.142], [6.758, 9.815, 5.831], [2.825, 8.132, 7.672], [6.506, 3.044, 9.722], [8.307, 6.558, 8.342], [2.994, 7.885, 6.064], [3.79, 8.631, 14.532], [2.797, 0.765, 10.367], [4.866, 3.944, 12.19], [8.932, 0.849, 6.881], [4.113, 7.862, 10.135], [9.318, 9.075, 5.563], [3.603, 5.219, 7.142], [0.397, 2.699, 7.134], [4.455, 2.186, 7.529], [5.073, 0.924, 6.692], [4.465, 5.432, 11.504], [0.501, 5.607, 11.398], [5.297, 2.321, 8.928], [10.45, 8.149, 7.671], [1.056, 3.74, 8.242], [5.134, 7.859, 12.468], [9.045, 8.014, 8.5], [8.076, 9.159, 7.922], [2.186, 5.596, 24.479], [6.097, 9.852, 13.909], [9.181, 5.596, 24.475], [7.594, 1.15, 20.47], [4.027, 4.908, 18.734], [3.885, 5.968, 20.467], [7.609, 2.986, 19.734], [7.271, 8.564, 19.913], [9.174, 2.786, 24.535], [2.18, 0.345, 24.485], [0.432, 1.637, 24.113], [0.436, 0.384, 22.529], [4.736, 0.673, 17.513], [9.188, 9.475, 23.015], [9.186, 0.347, 24.486], [0.431, 3.11, 22.726], [3.933, 6.885, 24.111], [9.387, 4.569, 20.871], [5.556, 7.028, 19.552], [5.683, 8.035, 24.538], [7.485, 4.976, 20.258], [5.679, 0.345, 24.471], [9.045, 6.698, 17.91], [7.441, 0.378, 22.529], [2.184, 4.223, 23.008], [5.563, 4.455, 20.883], [0.299, 5.552, 18.677], [5.77, 1.346, 15.787], [4.334, 3.013, 19.8], [3.376, 1.326, 19.193], [9.178, 4.221, 23.009], [7.419, 5.632, 22.529], [0.213, 6.429, 20.455], [4.007, 10.379, 20.407], [0.83, 10.486, 18.122], [5.676, 4.225, 23.012], [2.186, 2.788, 24.536], [9.64, 1.321, 19.952], [2.183, 8.038, 24.537], [7.115, 10.424, 19.039], [2.115, 9.767, 20.844], [3.29, 7.087, 17.15], [7.438, 8.356, 22.726], [5.459, 1.534, 20.662], [5.678, 5.593, 24.49], [8.873, 9.535, 20.87], [3.921, 0.376, 22.524], [8.104, 0.138, 15.407], [5.684, 9.467, 23.008], [5.676, 2.786, 24.536], [10.477, 8.113, 19.197], [3.934, 8.352, 22.718], [5.691, 9.321, 20.976], [3.928, 1.636, 24.105], [0.26, 10.072, 19.919], [3.93, 3.1, 22.71], [2.166, 6.869, 20.434], [7.432, 6.885, 24.113], [0.436, 8.356, 22.716], [0.438, 5.633, 22.524], [7.426, 3.106, 22.716], [5.281, 7.653, 17.536], [0.436, 6.889, 24.107], [2.185, 9.474, 23.01], [3.937, 5.629, 22.527], [2.432, 5.061, 17.514], [3.523, 4.175, 16.071], [4.33, 9.424, 18.595], [7.429, 1.639, 24.107], [9.188, 8.036, 24.538], [2.763, 4.167, 20.778], [5.221, 2.629, 17.984], [8.269, 1.958, 12.134], [7.67, 7.34, 14.222], [1.08, 10.05, 14.731], [9.8, 7.755, 12.444], [1.917, 1.291, 12.949], [7.788, 5.126, 18.314], [5.81, 9.472, 16.508], [6.448, 10.144, 10.133], [3.577, 6.251, 14.566], [3.136, 0.566, 16.447], [5.999, 3.865, 16.117], [1.702, 9.005, 16.72], [5.693, 6.314, 16.109], [9.789, 3.184, 18.548], [1.786, 2.186, 15.816], [7.438, 7.926, 17.949], [9.276, 5.196, 16.385], [8.529, 6.856, 20.134]]}, "structure_after_r2SCAN": {"cell_angstrom": [10.5, 10.5, 30.0], "elements": "Si Si O O O Si O Si Si O O Si O O Si O O O O O O Si O O Si Si Si Si O O O Si O O O O Si O Si O O O O O Si O O O Si O O Si O Si O O Si O O O Si O Si O O O O O Si O Si O O O O Hf O Hf O Hf O O Hf O Hf Hf O O Hf O O O Hf O Hf O Hf O O O Hf O Hf O Hf Hf O Hf O O O O O O O O O O O O Hf O O O O Hf Hf O O Hf O O O Hf Hf Hf O Hf O O Hf O O O La Tl O O O O O Tl La O La La O La La O O O", "tags": "011011000100011110110110101111011001110111111100100100111010000011000100212111112222122221121212211111221112212111212121221212121222212221112211111111111111111111", "positions_angstrom": [[5.265, 9.789, 6.517], [7.515, 5.779, 9.568], [10.429, 7.03, 16.144], [4.364, 3.748, 6.922], [8.546, 5.269, 10.694], [10.403, 5.626, 15.276], [2.082, 4.79, 7.573], [4.171, 7.804, 8.531], [0.012, 1.104, 7.244], [10.142, 5.687, 13.677], [4.382, 6.175, 8.25], [0.307, 8.926, 6.253], [2.952, 1.602, 7.727], [10.07, 1.851, 16.234], [9.597, 9.101, 11.477], [1.903, 2.932, 17.613], [1.92, 6.904, 13.183], [5.263, 8.869, 7.895], [10.135, 3.322, 11.483], [0.436, 10.019, 11.761], [6.665, 4.502, 9.043], [4.736, 9.081, 13.337], [1.816, 2.937, 9.435], [0.81, 10.486, 6.356], [0.772, 0.091, 13.25], [8.231, 9.89, 6.49], [0.476, 6.623, 12.617], [5.005, 6.822, 11.082], [1.308, 4.866, 15.55], [8.036, 2.496, 14.468], [0.596, 0.721, 8.742], [6.631, 10.267, 15.217], [5.231, 4.221, 13.62], [3.448, 6.298, 5.881], [4.139, 8.991, 5.591], [8.378, 10.092, 11.766], [3.272, 1.059, 11.869], [7.79, 2.04, 9.753], [2.056, 1.378, 9.06], [4.218, 10.311, 12.343], [9.397, 8.406, 10.014], [10.095, 1.175, 13.713], [6.461, 6.78, 10.334], [6.215, 3.279, 11.285], [10.084, 4.665, 10.64], [3.877, 2.578, 11.955], [1.498, 8.148, 5.462], [10.365, 4.466, 9.049], [9.081, 1.417, 15.057], [6.758, 9.815, 5.831], [2.825, 8.132, 7.672], [6.556, 3.018, 9.674], [8.307, 6.558, 8.342], [2.994, 7.885, 6.064], [3.871, 8.558, 14.551], [2.832, 0.716, 10.326], [4.92, 3.85, 12.115], [8.932, 0.849, 6.881], [4.095, 7.816, 10.132], [9.318, 9.075, 5.563], [3.603, 5.219, 7.142], [0.397, 2.699, 7.134], [4.455, 2.186, 7.529], [5.073, 0.924, 6.692], [4.468, 5.301, 11.382], [0.554, 5.83, 11.196], [5.297, 2.321, 8.928], [10.45, 8.149, 7.671], [1.056, 3.74, 8.242], [5.086, 7.676, 12.462], [9.045, 8.014, 8.5], [8.076, 9.159, 7.922], [2.42, 4.95, 24.219], [6.239, 9.599, 13.771], [9.416, 4.95, 24.215], [7.713, 0.652, 20.279], [4.138, 4.486, 18.536], [4.139, 5.512, 20.24], [7.924, 2.366, 19.311], [7.497, 8.01, 19.723], [9.409, 2.14, 24.275], [2.415, -0.301, 24.225], [0.667, 0.991, 23.853], [0.671, -0.262, 22.269], [4.672, 0.405, 17.175], [9.423, 8.829, 22.755], [9.421, -0.299, 24.226], [0.666, 2.464, 22.466], [4.168, 6.24, 23.851], [9.63, 3.941, 20.594], [5.566, 6.7, 19.28], [5.918, 7.389, 24.278], [7.717, 4.272, 19.911], [5.914, -0.301, 24.211], [9.069, 6.152, 17.631], [7.676, -0.268, 22.268], [2.419, 3.577, 22.747], [5.787, 3.908, 20.586], [0.346, 5.005, 18.34], [5.788, 1.118, 15.5], [4.388, 2.559, 19.565], [3.442, 0.874, 19.033], [9.413, 3.575, 22.749], [7.654, 4.986, 22.269], [0.355, 5.824, 20.163], [4.213, 9.902, 20.14], [0.819, 10.219, 18.16], [5.911, 3.579, 22.751], [2.42, 2.142, 24.276], [9.779, 0.681, 20.164], [2.418, 7.392, 24.277], [7.504, 9.834, 18.897], [2.394, 9.114, 20.616], [3.298, 6.781, 16.892], [7.672, 7.71, 22.466], [5.615, 1.047, 20.366], [5.913, 4.947, 24.229], [9.148, 8.745, 20.709], [4.156, -0.27, 22.264], [8.24, 0.012, 15.296], [5.919, 8.821, 22.748], [5.911, 2.14, 24.276], [10.718, 7.577, 19.056], [4.169, 7.706, 22.458], [5.907, 8.834, 20.712], [4.163, 0.99, 23.845], [0.454, 9.452, 19.902], [4.165, 2.454, 22.45], [2.336, 6.155, 19.956], [7.667, 6.239, 23.853], [0.671, 7.71, 22.456], [0.672, 4.987, 22.264], [7.661, 2.46, 22.456], [5.389, 7.435, 17.328], [0.671, 6.243, 23.847], [2.42, 8.828, 22.749], [4.172, 4.983, 22.267], [2.466, 4.854, 17.447], [3.628, 4.056, 15.901], [4.362, 9.1, 18.239], [7.664, 0.993, 23.847], [9.423, 7.39, 24.278], [2.891, 3.575, 20.594], [5.269, 2.254, 17.75], [8.442, 2.047, 12.071], [7.637, 6.97, 14.124], [1.001, 9.676, 14.499], [9.867, 7.836, 12.455], [2.045, 1.112, 12.94], [7.655, 4.66, 17.978], [6.009, 9.292, 16.37], [6.489, 10.143, 10.193], [3.665, 6.077, 14.501], [3.043, 0.441, 16.184], [6.163, 3.676, 16.047], [1.724, 8.842, 16.515], [5.755, 6.146, 15.861], [10.409, 2.231, 18.626], [1.964, 2.33, 15.452], [7.543, 7.462, 17.726], [9.038, 5.012, 15.905], [8.679, 6.195, 19.794]]}, "run_times": ["melt and quench of 2 cells with the learned potential PET-MAD, 64 runs (162 atoms): 4,202 to 8,250 s each on 4 vCPUs (AMD EPYC).", "r²SCAN relaxation, 127 runs (162 atoms): 141 to 1,299 s each on 16 vCPUs (AMD EPYC, Intel Xeon).", "HSE06 single point, 4 runs (162 atoms): 503 to 770 s each on 16 vCPUs (AMD EPYC, Intel Xeon)."]}